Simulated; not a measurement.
{"formula": "La5Ga2P", "space_group": "Pnma", "property": "orbital make-up of the electronic states", "method": {"name": "r²SCAN, with Löwdin's projections of the states", "program": "our DFT code", "known_error": "In our tests on 61 crystals, our DFT code and VASP agreed within 0.05 eV on a centre and 1 point on a share nine times in ten, but another choice of orbitals often changes a share by 10 to 60% of itself, and typically moves a centre by 0.1 eV, or by 0.3 for an early metal's d and 0.7 for a metal's p."}, "notes": ["Our DFT code projects the states on free atoms' orbitals, made orthogonal by Löwdin's method, and our own script averages over energy, so counts and shares are approximate.", "A shell's centre is the mean energy of the middle 80% of its filled states, over all its element's atoms, and its marks are the means around their 10% and 90% points. Its count includes its share of the bonds, so a formally empty shell has one too.", "Energies are from the Fermi level, and states are counted down to −12 eV, or −17 for La 5d, Ga 4s, Ga 4p and P 3p. A shell may have gaps between its marks, so its centre is a mean and needn't be a level. Weight in a distant band can pull a mark far out, and the centre too.", "Densities of states are of both spins, and are converged to about 5%, except beside narrow peaks and in dips. Those at the Fermi level are averaged over about 0.1 eV, so beside a steep edge they take in its tail.", "The rest of the states lies in shells that aren't named, such as most elements' outer s, or in no orbital, as between the atoms. Most metals' empty p shells aren't projected on, so their neighbours' counts and shares take in part of that weight.", "The d shell of La is wide enough to take in part of the neighbours' states, so its weight in the filled states and at the Fermi level can be too high.", "The f shell of La is empty in the free atom, so its count is mixed in from other states, and its weight in the filled states and at the Fermi level depends much on the projection.", "The remaining notes are on the crystal's structure and ground state.", "r²SCAN can give a metal moments that are too large, or that the real one lacks, and can choose the wrong order."], "structure": {"cell": {"a": 12.482, "b": 9.382, "c": 8.167}, "sites": [["La", "4c", 0.0078, 0.25, 0.0531], ["La", "4c", 0.2125, 0.25, 0.3191], ["La", "4c", 0.2998, 0.25, 0.8386], ["La", "8d", 0.0729, 0.0441, 0.6837], ["Ga", "8d", 0.1729, 0.5095, 0.0512], ["P", "4c", 0.4799, 0.25, 0.0734]], "relaxed_in": "r²SCAN", "starting_structure": "a calculated one from the Alexandria database"}, "values": {"filled_shells": {"La 5d": {"electrons_per_atom": 2.1, "centre_eV": -1.52, "lower_mark_eV": null, "upper_mark_eV": -0.3}, "La 4f": {"electrons_per_atom": 0.1, "centre_eV": -1.12, "lower_mark_eV": -3.8, "upper_mark_eV": -0.2}, "Ga 4s": {"electrons_per_atom": 1.2, "centre_eV": -5.58, "lower_mark_eV": -6.0, "upper_mark_eV": -4.7}, "Ga 4p": {"electrons_per_atom": 2.2, "centre_eV": -0.99, "lower_mark_eV": -2.0, "upper_mark_eV": -0.3}, "P 3p": {"electrons_per_atom": 3.7, "centre_eV": -3.0, "lower_mark_eV": -3.5, "upper_mark_eV": -1.8}}, "states_at_the_fermi_level_per_eV_per_atom": 0.73, "mean_states_per_eV_per_atom_in_ranges_from_the_fermi_level": {"−1.5 to 0 eV": 0.98, "−0.3 to 0 eV": 0.85, "0 to 0.3 eV": 0.8, "0 to 1.5 eV": 1.07}, "shares_at_the_fermi_level_percent": {"La 5d": 64, "Ga 4p": 21, "La 4f": 7, "P 3p": 1, "Ga 4s": 1, "the rest": 6}, "states_at_the_fermi_level_per_eV_per_atom_of_its_element": {"La 5d": 0.75, "La 4f": 0.083, "Ga 4s": 0.026, "Ga 4p": 0.6, "P 3p": 0.073}}, "ground_state": {"method": "r²SCAN", "program": "our DFT code", "energy_above_hull_meV_per_atom": 53, "magnetic_order": "antiferromagnetic"}, "notes_on_the_results": {"notes": ["Part of La 5d lies far down, among the s bands, which pull its lower mark down to −5.2 eV, so that isn't given as a value.", "Within 1.5 eV of the Fermi level the density of states, per eV and atom and averaged over about 0.1 eV, is highest (1.48) at the upper end of that range. Within 1.5 eV of the Fermi level it is lowest (0.71) at −1.40 eV."]}, "run_times": {"this_property": ["Our DFT code, r²SCAN single point with density of states (32 atoms, 60 k-points, 336-point k-mesh for the density of states, spin-polarised): 34 min on 16 vCPUs (Intel Xeon)."]}}